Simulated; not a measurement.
{"formula": "MgHfN2", "space_group": "I4_1/amd", "property": "point defect", "of": {"defect": "Al on Mg's site"}, "method": {"name": "HSE06 supercell at one k-point, with the atoms held where r²SCAN left them after a search in PBEsol, and corrected for its size", "program": "VASP 6.6.1, with our DFT code for the band gap and the permittivities, and pydefect 0.10.1 for the correction", "known_error": "Twenty donors' levels were 0.13 eV from measured ones on average, but the eight deeper than 0.1 eV were 0.3 off and the worst 1.2."}, "notes": ["Charges from +1 to −1 were calculated, in a supercell of 80 atoms whose images lie 9.9 Å apart. There, at one mean-value k-point, away from Γ, VASP relaxed eight defect structures with PBEsol, and then, with r²SCAN, the best at each charge that the defect held. A relaxation stops, often at its first step in the second functional, once it is predicted to gain under 4 meV more in the first or 8 meV in the second, and that gain is counted. One that runs out of steps may have up to 50 meV left. The size correction (after Kumagai and Oba) uses a static permittivity of 38 to 46 by axis.", "Only the nearest neighbours are listed, so longer bonds may be left out.", "A shallow level's depth isn't the hybrid's own, since the model takes its mass and permittivity from the study in r²SCAN.", "The remaining notes are on the crystal's structure and ground state.", "The gap in r²SCAN is typically 20 to 30% too narrow, by our tests."], "caution": "Some of these results are doubtful; see the notes after them.", "values": {"host_band_gap_eV": 1.78, "stable_charges": [1, 0], "transition_levels": [{"charges": "+1/0", "above_valence_band_eV": 1.78, "below_conduction_band_eV": 0.0, "kind": "shallow donor"}]}, "structure": {"origin_choice": 2, "cell": {"a": 4.418, "c": 9.142}, "sites": [["Mg", "4a", 0, 0.75, 0.125], ["Hf", "4b", 0, 0.25, 0.375], ["N", "8e", 0, 0.25, 0.1353]], "relaxed_in": "r²SCAN", "starting_structure": "a calculated one from the Open Quantum Materials Database"}, "ground_state": {"method": "r²SCAN", "program": "our DFT code", "energy_above_hull_meV_per_atom": 0, "magnetic_order": "none"}, "notes_on_the_results": {"notes": ["VASP then ran HSE06 on two of the defect's structures and on the perfect cell, with the atoms held. Those are the states that were stable in r²SCAN or might become so, and the hybrid hasn't tested any other charge. The valence-band top is the perfect cell's highest level, moved by r²SCAN's step from its k-point to the true top, and the gap of 1.8 eV is HSE06's by our DFT code. These values leave out spin–orbit coupling, which narrows the ground state's gap by 0.06 eV.", "As the Fermi level rises through the gap, the defect's charge goes from +1 to 0. (+1/0) is shallow: no deeper state of its electron was found, and a hydrogen-like model with a calculated band mass of 0.28 free-electron masses binds it by under 0.01 eV. No negative state was found to be stable in the gap.", "Counting from the valence-band top, the study from r²SCAN's energies, in the same gap, has (+1/0) shallow, under 0.01 eV from the conduction-band bottom by a hydrogen-like model.", "At a charge of +1, it has 6 N at 2.09 to 2.34 Å, where Mg had 6 N at 2.21 to 2.38 Å.", "In HSE06 some of the charge is in a band at a charge of 0, so that state is left out.", "At a charge of −1 the extra electrons spread widely from each of the search's usual starting structures that settled in PBEsol, whose conduction band lies too low. So four distorted starting structures were relaxed again at a k-point where that band lies 0.60 eV higher. None gave a settled structure with those electrons localised in the gap. A DX centre isn't ruled out.", "These further numbers aren't settled. A state at a charge of 0 isn't counted, since some of the charge is in a band. If it is counted, then by HSE06's own states, at +1 and 0, (+1/0) lies 0.66 eV inside the conduction band. The energy of so spread an electron depends on the cell. At its one k-point, the perfect crystal's lowest empty level lies 0.87 eV above the conduction-band bottom, and the electron gains up to 0.15 eV by exchange with itself."]}, "run_times": {"this_property": ["Our DFT code, r²SCAN single point (8 atoms, 5×5×5 k-mesh): 7 s on 4 vCPUs (AMD EPYC).", "Our DFT code, HSE06 single point (8 atoms, 6×6×6 k-mesh): 21 s on 16 vCPUs (AMD EPYC).", "Our DFT code, r²SCAN single point with band energies (8 atoms, 245 k-points, bands at 4 k-points): 7 s on 4 vCPUs (AMD EPYC).", "Our DFT code, r²SCAN DFPT Γ-point phonons, permittivity and Born charges with their ground state (8 atoms, 245 k-points, further k-points of its own for the field's response): 14 s on 16 vCPUs (AMD EPYC).", "pydefect, finite-size charge corrections, 8 runs: 2 to 3 s each on 4 vCPUs, summing to 17 s.", "Its runs, timed or not, include those on the perfect crystal, and the semilocal search for the defect's structures."]}}